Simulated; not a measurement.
{"formula": "MgV2O6", "space_group": "C2/m", "property": "vacancy", "of": {"defect": "O vacancy", "site": ["O", "4i", 0.3489, 0, 0.8854], "charge": 0}, "method": {"name": "r²SCAN supercell, relaxed in a fixed cell", "program": "dft", "known_error": "In 25 pure metals the vacancy's energy was 0.3 eV from the measured one on average and up to 1.1 eV off, and O's in twelve oxides 0.8 eV and up to 1.9; no alloy or metallic compound was checked, and of magnetic compounds only two oxides, whose O vacancies were 0.3 and 0.9 eV too high."}, "notes": ["It is in a supercell of 108 atoms that repeats every 10.3 Å.", "In the compound the chemical potential of O is at most its element's, and wherever it is lower, the vacancy costs less by as much.", "Only the neutral defect was calculated, though in a crystal with a gap a charged one may cost less.", "An element's sites are numbered in the order in which the structure lists them.", "The remaining notes are on the crystal's structure and ground state.", "A real form can lie above another if it is made at high pressure or temperature. DFT can also misrank two forms, as r²SCAN puts rutile above anatase, and hcp Co above bcc.", "In our tests on thirteen oxides of pentavalent V, the gap in r²SCAN was from 13% narrower than the measured one to 30% wider, and more often wider."], "caution": "The crystal's structure or ground state is in some doubt; see the notes after the results.", "values": {"formation_energy_with_its_atom_put_in_its_element_eV": 3.46, "the_same_with_no_atom_moved_eV": 5.67, "element_as": "O₂ molecules", "change_of_net_moment_muB": 0.0}, "structure": {"cell": {"a": 9.326, "b": 3.44, "c": 6.784, "beta": 111.57}, "sites": [["Mg", "2a", 0, 0, 0], ["V", "4i", 0.1952, 0, 0.6596], ["O", "4i", 0.0417, 0, 0.7267], ["O", "4i", 0.3085, 0, 0.4364], ["O", "4i", 0.3489, 0, 0.8854]], "relaxed_in": "r²SCAN", "starting_structure": "a measured one from the Crystallography Open Database"}, "ground_state": {"method": "r²SCAN", "program": "dft", "energy_above_hull_meV_per_atom": 13, "magnetic_order": "none"}, "notes_on_the_results": {"notes": ["Of the sites that DFT relaxed, the cheapest is O3.", "Relaxing moves the nearest atom, V, by 0.75 Å outwards. The distances that shorten by 0.4 Å or more, to under 3.6 Å, are 1 O–V from 2.74 to 1.77 Å, 1 V–V from 3.49 to 2.99 Å, 1 Mg–V from 4.16 to 3.45 Å and 2 O–V from 3.77 to 3.31 Å.", "The largest moment of a single atom, 0.6 μB, is on 1 V at 5.1 Å from the empty site. No start put an electron on a chosen atom, so other placements may be lower. The crystal's gap in r²SCAN is 3.00 eV, and the vacancy leaves 1.0 electrons in it, about 2.1 eV above the valence band, and 1.0 electrons in levels about 0.1 eV under the conduction band. In so small a cell, the vacancy's energy can lie 0.5 eV from a lone one's.", "A learned potential (PET-OMat) gave DFT its first guesses, and found no other low minimum by pushing the atoms around this vacancy. From the undistorted crystal, DFT reached the same energy. Also relaxed: O1 from a pushed guess, 0.78 eV higher (its largest move is O's 0.53 Å, its tightest new contact is O–V at 2.28 Å and its highest filled level lies about 2.7 eV above the valence band); O1 from its first guess, 0.87 eV higher (its largest move is V's 0.47 Å, its tightest new contact is O–V at 2.26 Å and its highest filled level lies about 2.6 eV above the valence band); O1 from the undistorted crystal, 0.91 eV higher (its largest move is V's 0.48 Å, its tightest new contact is O–V at 2.31 Å and its highest filled level lies about 2.7 eV above the valence band). A further site was relaxed only with that potential, which puts O2 higher, though it can misrank them.", "The remaining notes are on the crystal's structure and ground state.", "The crystal lies 13 meV per atom above another structure of this formula, one built by analogy with a form of NiV₂O₆, in space group C2/c."]}, "run_times": {"this_property": ["The learned potential PET-OMat, relaxations of a supercell with a vacancy (107 atoms, 3 defect positions): 2.2 min on 16 vCPUs (Intel Xeon).", "r²SCAN relaxation in a fixed cell, 10 runs (6 k-points): from 3.2 min (108 atoms, 4 steps) to 33 min (107 atoms, spin-polarised, 28 steps) on 16 vCPUs, summing to 2.6 h.", "r²SCAN relaxation in a fixed cell (107 atoms, 6 k-points, spin-polarised, 17 steps): 64 min on 32 vCPUs (AMD EPYC).", "r²SCAN single point, 14 runs (107 atoms, spin-polarised): from 1.9 min to 8.9 min (both of those: 6 k-points) on 16 vCPUs, summing to 47 min.", "r²SCAN single point, 2 runs (9 atoms): 5 s (72 k-points) and 5 s (180 k-points) on 4 vCPUs (AMD EPYC).", "r²SCAN relaxation in a fixed cell, with its SCF unconverged (107 atoms, 6 k-points, spin-polarised, 12 steps): 39 min on 16 vCPUs (Intel Xeon).", "Together these used 100 vCPU-hours.", "Its runs, timed or not, include those on the perfect crystal, but not any shared ones behind its element's energy."]}}